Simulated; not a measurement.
{"formula": "SiO2", "space_group": "I-42d", "property": "point defect", "of": {"defect": "interstitial Si"}, "method": {"name": "r²SCAN supercell at one k-point, searched from several starting structures in PBEsol, corrected for its size, and set against HSE06's band edges", "program": "VASP 6.6.1, with our DFT code for the band edges and the permittivity, and pydefect 0.10.1 for the correction", "known_error": "This sort of defect wasn't checked systematically, but donors' levels deeper than 0.1 eV were 0.4 eV from measured ones on average, and anion vacancies' 0.6 eV; formation energies were 0.5 eV off for Schottky and Frenkel pairs, nearly all in halides, and a like calculation of neutral oxygen vacancies was 0.8 eV off."}, "notes": ["Charges from +4 to −2 were calculated, in a supercell of 48 atoms whose images lie 9.9 Å apart. There, at one mean-value k-point, away from Γ, VASP relaxed 24 defect structures with PBEsol, and then, with r²SCAN, the best at each charge that the defect held. A relaxation stops, often at its first step in the second functional, once it is predicted to gain under 4 meV more in the first or 8 meV in the second, and that gain is counted. One that runs out of steps may have up to 50 meV left. The size correction (after Kumagai and Oba) uses a static permittivity of 3.7 to 3.9 by axis.", "Each charge's spin was chosen in PBEsol, at a k-point that splits degenerate levels, so a higher one may be the true one. Only the nearest neighbours are listed, so longer bonds may be left out.", "The remaining notes are on the crystal's structure and ground state.", "A real form can lie above another if it is made at high pressure or temperature. DFT can also misrank two forms, as r²SCAN puts rutile above anatase, and hcp Co above bcc.", "The gap in r²SCAN is typically 20 to 30% too narrow, by our tests."], "caution": "Some of these results are doubtful; see the notes after them.", "structure": {"cell": {"a": 4.951, "c": 7.315}, "sites": [["Si", "4a", 0, 0, 0], ["O", "8d", 0.0972, 0.25, 0.125]], "relaxed_in": "r²SCAN", "starting_structure": "a calculated one from the Materials Project"}, "values": {"stable_charges": null, "transition_levels": null, "formation_energy_with_fermi_level_at_valence_band_top_eV": null, "formation_energy_with_fermi_level_in_mid_gap_eV": null}, "ground_state": {"method": "r²SCAN", "program": "our DFT code", "energy_above_hull_meV_per_atom": 6, "magnetic_order": "none"}, "notes_on_the_results": {"notes": ["The band edges are HSE06's, by our DFT code, 7.7 eV apart. Aligned by the mean electrostatic potential, HSE06's valence-band top lies 0.89 eV below r²SCAN's, and its conduction-band bottom 0.27 eV above r²SCAN's, whose gap is 6.55 eV with the supercell's settings. Unless it is said below, a deep level stays put while those edges move, so its depth changes by that edge's shift.", "The defect's levels aren't settled, since at a charge of +4, +3, 0, −1 and −2 the whole cell rearranged. Started from the same rearrangement, the perfect supercell gains nothing that matters in PBEsol, so the rearrangement is the defect's own, and reaches too far for this cell.", "The study goes on without counting those runs of the defect, so none of the numbers below is settled. That leaves no calculated state at a charge of +4, +3, −1 and −2, though one there may be stable. It may lie far lower, so any formation energy below may be far too high, and any charge beyond those that were calculated is a guess. As the Fermi level rises through the gap, the defect's charge goes from +2 to +1, then 0. (+2/+1) lies 3.11 eV above the valence-band top and 4.60 eV below the conduction-band bottom. (+1/0) lies 4.88 eV above the valence-band top and 2.83 eV below the conduction-band bottom.", "At a charge of +2, it has 2 O at 2.01 Å. At a charge of +1, with one unpaired electron and 70% of the atoms' spin on one Si, it has 2 O at 2.04 to 2.20 Å. At a charge of 0, it has 1 O at 1.89 Å, and 2 O atoms have moved 0.6 to 0.8 Å off their sites.", "Formation energy, not settled: 4.36 eV with the Fermi level in mid-gap (−2.60 eV at the valence-band top and 5.39 eV at the conduction-band bottom), under the conditions of growth that favour the defect most, with a chemical potential, counted from the element at 0 K, of 0.00 eV for Si, in equilibrium with elemental Si. Under the conditions that favour it least, it costs 6.85 eV more. Where the energy is below zero, the defect would form until it had moved the Fermi level.", "At a charge of +2 the defect can capture an electron from the conduction-band bottom, which frees 4.60 eV. Its luminescence isn't settled, since its levels aren't, so these numbers are only for information. The atoms then move, by 12.3 amu^½ Å in mass-weighted distance, and give 1.75 eV to phonons, so the emission peaks at 2.85 eV. Of that relaxation, 0.38 eV is the correction for the cell's size, mostly for the ions' polarisation beyond it. The motion and its forces are only those within the cell. By the forces that set off that motion, the phonons' mean energy is 50 meV, and so the Huang–Rhys factor is 35. That makes the band 0.70 eV wide at half its height in the cold, and 0.81 eV at 300 K. The two states' parabolas cross 1.2 eV up, which is the classical barrier to capture without light. Any error in HSE06's gap passes into these energies.", "At a charge of +4, +3, +2, +1, 0, −1 and −2 at least one starting structure didn't settle, or rearranged the whole cell, and is left out.", "These further numbers aren't settled. States at a charge of +4, +3, 0, −1 and −2 aren't counted, since the whole cell rearranged. If they are counted, then by r²SCAN's own states, at +4, +3, +2, +1, 0, −1 and −2, (+3/+2) lies 0.19 eV above the valence-band top, (+1/0) lies 3.69 eV below the conduction-band bottom, (0/−1) lies 1.47 eV below the conduction-band bottom, the uncounted state at a charge of +4 misses being stable by 0.23 eV and the uncounted state at a charge of −2 misses being stable by 0.10 eV.", "The remaining notes are on the crystal's structure and ground state.", "The crystal lies 6 meV per atom above another structure of this formula, a measured one (COD 9005017) in space group P3_221."]}, "run_times": {"this_property": ["Our DFT code, r²SCAN single point (6 atoms, 5×5×5 k-mesh): 5 s on 4 vCPUs (AMD EPYC).", "Our DFT code, HSE06 single point (6 atoms, 75 k-points): 6 s on 16 vCPUs (AMD EPYC).", "Our DFT code, r²SCAN single point with band energies (6 atoms, 6×6×6 k-mesh, bands at 4 k-points): 5 s on 4 vCPUs (AMD EPYC).", "Our DFT code, r²SCAN DFPT Γ-point phonons, permittivity and Born charges with their ground state (6 atoms, 5×5×5 k-mesh, further k-points of its own for the field's response): 15 s on 4 vCPUs (AMD EPYC).", "pydefect, finite-size charge corrections, 28 runs: 1 to 3 s each on 4 vCPUs, summing to 54 s.", "Its runs, timed or not, include those on the perfect crystal, and any on an element, but not those behind its hull of competing phases."]}}